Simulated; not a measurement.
{"formula": "CoNi3Si8", "space_group": "Pm-3m", "property": "optical response and colour of a metal", "method": {"name": "r²SCAN", "program": "dft", "known_error": "In our tests on 21 metals, its reflectance near 633 nm missed the measured one by 4 percentage points in the median, but by 19 to 28 in copper, TiN and AuAl₂, and in an earlier test by 38 in VN."}, "notes": ["The spectrum is that of independent particles, without local fields or spin–orbit coupling. The free electrons' damping isn't calculated, but taken as 0.1 eV. The transitions between bands are smeared by 0.1 eV, and their lifetimes, which would smooth peaks and dips, are left out.", "A reflectance is a flat surface's at normal incidence, and the colour is that of its mirror reflection in daylight. They and ε are means over polarisations. The film is free-standing and has that mean ε, and the sunlight is AM1.5G. The sphere is far smaller than the wavelength, and a value for a range is a mean over photon energy. The dip is the lowest clear local minimum from 390 to 750 nm, and its place is only rough.", "The lowest plasmon is taken as the first energy at which ε₁ rises through zero with an ε₂ under 2, or under 5 if that zero is sharp. The strongest peak of energy loss can lie far higher. Over 8 eV ε₁ often grazes zero, so the plasmon can be many eV wide, and another zero could have counted. Its energy hasn't been tested against measurement."], "values": {"unscreened_plasma_energy_of_free_electrons_eV": 4.77, "lowest_plasmon_eV": 20.4, "interband_onset_eV": null, "reflectance_percent": {"450 nm": 48, "550 nm": 40, "633 nm": 35, "650 nm": 35}, "permittivity_at_633_nm": {"ε1": 10, "ε2": 8.8}, "dip_in_reflectance": {"wavelength_nm": 740, "reflectance_percent": 33}, "interband_ε2": {"0.5 eV": 29, "0.75 eV": 32, "1 eV": 16, "1.25 eV": 9.5, "1.5 eV": 8.2, "2 eV": 8.7, "3 eV": 23, "5 eV": 12}, "colour_CIELAB": {"L*": 69, "a*": -1, "b*": -8, "C*": 9}, "sunlight_absorbed_by_an_opaque_piece_percent": 51, "daylight_through_a_10_nm_film_percent": 34, "absorption_of_a_small_sphere_in_water_um2_per_um3": {"400 to 700 nm": 7.7, "700 to 1350 nm": 9.7}, "mean_interband_ε2_from_800_to_2500_nm": 18}, "structure": {"cell": {"a": 5.351}, "sites": [["Co", "1a", 0, 0, 0], ["Ni", "3c", 0, 0.5, 0.5], ["Si", "8g", 0.2481, 0.2481, 0.2481]], "relaxed_in": "r²SCAN", "starting_structure": "an ordered model of a disordered alloy, made by putting other elements into a structure from the Materials Project or the Crystallography Open Database and relaxing it with the learned potential PET-OMat"}, "ground_state": {"method": "r²SCAN", "program": "dft", "energy_above_hull_meV_per_atom": 0, "magnetic_order": "none"}, "notes_on_the_results": {"notes": ["The mean ε₁ first rises through zero at 1.40 eV, but with an ε₂ of 9.3 that is too damped to count as a plasmon. The lowest zero that is sharp, or has little loss, is the plasmon at 20.40 eV.", "Up to 8 eV, the mean ε₂ of the transitions between bands has local peaks of 23 at 3.2 eV and 18 at 5.4 eV. It is already over 1 at 0.3 eV, the lowest energy that is looked at, so no onset is given. A clear window, in which it stays under 1 just above the plasmon, is looked for only where the plasmon lies under 5 eV.", "Between 0.5 and 5 eV, a small sphere of it in water absorbs with its most prominent peak at 1.36 eV, where its cross-section for each volume is 14 μm² per μm³ and ε is −1.2 + 9.5i. By 5 eV that cross-section has risen further, to 34. The sphere's plasmon needs ε₁ near −3.5 and a small ε₂."]}, "run_times": {"this_property": ["r²SCAN single point with independent-particle optics (12 atoms, 500 k-points, 69 empty bands): 3.5 min on 4 vCPUs (AMD EPYC)."]}}